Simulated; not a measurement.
{"property": "capture of carriers at a defect's level", "host": "monoclinic HfO₂", "formula": "HfO2", "space_group": "P2_1/c", "defect": "N on a site of O next to Si on a site of Hf", "symbol": "N_O–Si_Hf", "level": "(-1/-2)", "lies_on": "site 1 of O's 2 kinds (4 Hf at a mean 2.20 Å in the crystal)", "method": "Every value is calculated by DFT, and not measured, in our plane-wave PAW DFT code. Each is under its method's name: the screened hybrid HSE06; DD-r²SCAN, which is r²SCAN with a share of 1/ε∞ = 0.22 of unscreened exact exchange; the middle-range hybrid HISS; or plain r²SCAN, whose gap is too narrow. The cell has 144 sites, on r²SCAN's lattice, with one mean-value k-point and smooth cutoffs centred on 510 eV (HSE06 and HISS) and 540 eV (DD-r²SCAN and r²SCAN). Each charge's start came from a search of many sites, shapes and spins in r²SCAN and HSE06, on an earlier build. HSE06 relaxed those starts. To find two states that a downhill path joins, one charge's structure is then given the other charge and relaxed. Each method relaxed both states at those spins, and followed each along the line through the minima, with closed shells kept unpolarised. Lower electronic states were searched for at both minima's structures, and not at the other points. The points take a looser SCF tolerance than the default, which moved a test's energy by under 0.2 meV. Where the carrier leaves its orbital on the defect, the difference of the two curves is extended as a straight line. Levels have Kumagai and Oba's correction (Phys. Rev. B 89, 195205), and count from that method's own band edges. The ions beyond the cell are added, as a second vibration that a point charge displaces, to the relaxation energies, Huang–Rhys factors, light, barriers and cross-sections. Cross-sections follow Alkauskas, Yan and Van de Walle (Phys. Rev. B 90, 075202), on each method's anharmonic curves. All take HSE06's electron–phonon coupling with the bands within 26 meV of the edge, uncorrected for the cell's charge, and a point charge's Sommerfeld factor at HSE06's harmonic mean mass. That analysis is by our own code. There is no spin–orbit coupling, dispersion term, vibrational entropy or narrowing of the gap by vibrations.", "lab_check": {"result": "This kind missed most of the marks that were set before it was compared with measurements. Only its levels passed. The figures are HSE06's, mostly for Si, Ge and GaN, and no gate oxide or silicon nitride was checked.", "levels": "Passed in HSE06 and DD-r²SCAN, and missed in the other two. 55 of 57 were found, and missed by 0.13 eV on average (10% of the gap), and by up to 0.67. DD-r²SCAN's missed by 0.13, HISS's by 0.18 and r²SCAN's by 0.28. Differences within a host missed by 0.14 eV, which is 90% of their mean size, though those over 0.2 eV had the right sign in 93% of pairs. The only three in oxides (Ga₂O₃ and ZnO) were all about 0.4 eV too shallow (34 to 71% of their depth). HSE06's gaps of GaN and AlN are 8% too narrow, and the other hybrids' 5 to 16% too wide. Oxides' gaps may be further off.", "relaxation_energies": "Missed. 20 were too large by 0.17 eV on average (53% of the measured mean), as an offset and not a factor, and the other hybrids' were larger still. In GaN about 0.07 eV of that comes from how the measured ones are defined. Changes within a host were good to 28%, and those over 0.1 eV had the right sign in 96% of pairs. Ten phonon energies were 37% too low, largely as they leave out the ions beyond the cell.", "light": "Missed. All 16 energies were too low, by 0.45 eV on average (17%; DD-r²SCAN's missed by 12% and HISS's by 11%) and by up to 1.3 in ZnO, though changes over 0.2 eV within a host all had the right sign. Ten widths in GaN were within 11% on average, but their order was unreliable.", "cross_sections": "Missed badly. 30 of 44 got a value. The 16 that release under three times their relaxation energy were off by a median factor of 10, and by up to 10⁵. The other 14 were off by a median factor of about 6,000, and by up to 10¹⁰ or more, nearly all too low, as were all 7 at attractive centres.", "barriers": "Missed. The cross-sections' own had a value for only 11, which missed by 0.02 eV on average, or as much as their size. Of the 16 classical barriers on the curves, 8 were under 0.1 eV, and the rest were 0.12 to 2.3 eV. So a high barrier or a small cross-section here doesn't show that the real capture is slow."}, "known_error": "A random sample, of 69 levels of 25 defects, was repeated in HSE06 in a cell about twice as large, at one k-point. In gaps over 2 eV the levels moved by 0.3% of the gap on average, the relaxation energies by 1.5% of their mean and the barriers by 5% of theirs. In narrower gaps those were 1.3%, 7% and 27%, the last mostly in a few cases. Cross-sections typically moved under twofold, but at worst by over 10⁵ (in Ge). By the later, fuller set of those repeats, about one in nine distances between the minima, and one in seven Huang–Rhys factors, moved by 10% or more. Searching 26 crossings in all coordinates changed their barriers by about 20% of their mean, and lowered 5 by over 0.1 eV. In a small cell, VASP's HSE06 repeated 172 sums of the two relaxation energies to 0.3% of their mean in the wider gaps, and to 0.5% in the narrower. In one more it ended in another electronic state, and was 55% higher. A barrier that rests on an extended curve is rough. Searching 61 defects again, with three times the random moves, found a lower state at 7 of their 183 stable charges (4%).", "definitions": "Q is the mass-weighted distance along the straight line from the higher charge's minimum (x = 0) to the lower's (x = 1). A charge's relaxation energy is its energy at the other's structure above its own minimum. Its phonon energy is from the cell's curvature along Q about that minimum, and its Huang–Rhys factor counts the phonons in its relaxation. A barrier on the curves is the least classical energy at which the two states meet, with the carrier at its band's edge. Tunnelling or a crossing off the line can make a real activation energy far lower, and a repulsive centre's field adds to it. Marcus's is (released − λ)²/4λ, for the mean relaxation energy λ, where the two are within twofold. A capture is inverted if it releases more than the final charge's relaxation energy. Light's energies are vertical ones, between the level and that band's edge. They're given where they lie in the gap and both charges keep the carrier on the defect, and don't show that it glows. A width is at half height, for a Gaussian. It takes one vibration along the line for all those in the cell, and so is narrower than they would give wherever soft and stiff ones both take part. A cross-section is for direct capture by many phonons alone, into one final structure, and is the coefficient over √(3kT/m), with the density-of-states mass. It leaves out capture through excited or hydrogen-like states, other vibrations, Auger capture and light, so a real one can be far larger. The carrier is taken to be in its band, though many oxides trap holes by themselves. A host's atom between the sites, with an empty site beside it, has sometimes just swung aside by about 1 Å, with its bonds whole. A small v is a vacancy.", "notes_with_values_in_HSE06_unless_they_name_another_method": ["In this host HSE06 traps a hole with no defect, about 0.11 eV from its band's edge. So a defect binds one only by as much as its level is deeper than that.", "Some of these results are doubtful; see the notes after them."], "band_gap_eV": {"HSE06": 5.72, "DD-r²SCAN": 6.58, "HISS": 6.58, "r²SCAN": 4.59}, "level_above_valence_band_eV": {"HSE06": 5.69, "DD-r²SCAN": 6.22, "HISS": 6.49, "r²SCAN": 4.81}, "distance_between_the_minima_u½Å": {"HSE06": 2.26, "DD-r²SCAN": 2.41, "HISS": 2.42, "r²SCAN": 1.95}, "longest_move_of_an_atom_Å": {"HSE06": 0.18, "DD-r²SCAN": 0.19, "HISS": 0.19, "r²SCAN": 0.16}, "part_of_each_relaxation_energy_from_ions_beyond_the_cell_eV": 0.28, "states": [{"charge": -1, "net_spin_μB": 0, "structure_in_HSE06": "One N lies 0.44 Å from a 4-fold site of O, with 1 Si at 1.75 Å, 3 Hf at 2.22 to 2.30 Å and 6 O at 2.45 to 2.82 Å. One Si lies 0.74 Å from a 7-fold site of Hf, with 3 O at 1.66 to 1.69 Å and 1 N at 1.75 Å. Those two atoms are 1.75 Å apart.", "relaxation_energy_eV": {"HSE06": 0.91, "DD-r²SCAN": 1.02, "HISS": 1.05, "r²SCAN": 0.74}, "phonon_energy_meV": {"HSE06": 32, "DD-r²SCAN": 32, "HISS": 33, "r²SCAN": 31}, "Huang_Rhys_factor": {"HSE06": 23.0, "DD-r²SCAN": 26.0, "HISS": 27.0, "r²SCAN": 18.0}}, {"charge": -2, "net_spin_μB": 1, "structure_in_HSE06": "One N lies 0.48 Å from a 4-fold site of O, with 1 Si at 1.75 Å, 3 Hf at 2.19 to 2.27 Å and 5 O at 2.44 to 2.83 Å. One Si lies 0.74 Å from a 7-fold site of Hf, with 3 O at 1.66 to 1.70 Å and 1 N at 1.75 Å. Those two atoms are 1.75 Å apart.", "relaxation_is_a_rough_one_from_an_extended_curve_in": "HSE06, DD-r²SCAN, HISS and r²SCAN", "relaxation_energy_eV": {"HSE06": 0.73, "DD-r²SCAN": 0.72, "HISS": 0.86, "r²SCAN": 0.64}, "phonon_energy_meV": {"HSE06": 28, "DD-r²SCAN": 30, "HISS": 30, "r²SCAN": 25}, "Huang_Rhys_factor": {"HSE06": 19.0, "DD-r²SCAN": 18.0, "HISS": 23.0, "r²SCAN": 18.0}}], "electron_capture": {"reaction": "N_O–Si_Hf(-1) + e⁻ → N_O–Si_Hf(-2)", "centre": "repulsive", "energy_released_eV": {"HSE06": 0.03, "DD-r²SCAN": 0.36, "HISS": 0.09, "r²SCAN": -0.22}, "barrier_rests_on_an_extended_curve_in": "HSE06, DD-r²SCAN, HISS and r²SCAN", "barrier_on_the_curves_eV": {"DD-r²SCAN": 0.06}, "Marcus's_barrier_eV": {"HSE06": 0.19, "DD-r²SCAN": 0.08, "HISS": 0.2, "r²SCAN": 0.3}, "absorbed_light_that_frees_the_carrier_eV": {"HSE06": 0.94, "DD-r²SCAN": 1.37, "HISS": 1.13, "r²SCAN": 0.52}, "direct_multiphonon_cross_section_at_300_K_cm²": {"HSE06": 8.6e-19, "DD-r²SCAN": 1.8e-16, "HISS": 9e-19, "r²SCAN": 3.3e-21}, "its_range_among_the_hybrids_in_decades": 2.3, "in_HSE06": {"coupling_eV_per_u½Å": 0.092, "coupling_taken_at": "N_O–Si_Hf(-2)", "Sommerfeld_factor_at_300_K": 0.009, "coefficient_at_300_K_cm³_per_s": 8.1e-12, "cross_section_cm²": {"150 K": 4.8e-21, "450 K": 8.5e-18}, "its_activation_energy_near_300_K_eV": 0.17}}, "hole_capture": {"reaction": "N_O–Si_Hf(-2) + h⁺ → N_O–Si_Hf(-1)", "centre": "attractive", "energy_released_eV": {"HSE06": 5.69, "DD-r²SCAN": 6.22, "HISS": 6.49, "r²SCAN": 4.81}, "barrier_on_the_curves_eV": {"HSE06": "over 2.5", "DD-r²SCAN": "over 2.5", "HISS": "over 2.5", "r²SCAN": "over 2.5"}, "Marcus's_barrier_eV": {"HSE06": "over 2.5", "DD-r²SCAN": "over 2.5", "HISS": "over 2.5", "r²SCAN": "over 2.5"}, "emitted_light_eV": {"HSE06": 4.78, "DD-r²SCAN": 5.21, "HISS": 5.44, "r²SCAN": 4.07}, "its_width_at_0_K_eV": {"HSE06": 0.51, "DD-r²SCAN": 0.53, "HISS": 0.54, "r²SCAN": 0.49}, "doubts_on_the_cross_section": "In HSE06 the capture releases over three times its relaxation energy, where one vibration gives far too little, and other routes usually take over. An attractive centre often captures much faster through its hydrogen-like states.", "direct_multiphonon_cross_section_at_300_K_cm²": {"HSE06": "under 1e-24", "DD-r²SCAN": "under 1e-24", "HISS": "under 1e-24", "r²SCAN": "under 1e-24"}, "in_HSE06": {"coupling_eV_per_u½Å": 0.0092, "coupling_taken_at": "N_O–Si_Hf(-2)", "Sommerfeld_factor_at_300_K": 30.0}}, "agreement_between_methods": {"the_level_lies": {"in the gap's upper half": "HSE06, DD-r²SCAN and HISS", "outside the gap": "r²SCAN"}, "the_lower_barrier_on_the_curves_is": {"the electron's": "HSE06, DD-r²SCAN, HISS and r²SCAN"}, "the_electron's_capture_is": {"not inverted": "HSE06, DD-r²SCAN, HISS and r²SCAN"}, "the_hole's_capture_is": {"inverted": "HSE06, DD-r²SCAN, HISS and r²SCAN"}, "range_of_λ_among_the_hybrids_as_percent_of_its_mean": 15}, "atoms_in_HSE06": {"orbital_that_takes_the_carrier": "By Löwdin's projections at x = 0.5 and one k-point, which can make like atoms differ, it has 20% on Hf2 (mostly d), 19% on Hf1 (mostly d), 11% on Hf4 (mostly d), 6% on Si1 (mostly s) and 6% on Hf3 (mostly d), and 11% on the half of the atoms that is furthest from the defect.", "bonds_and_near_distances_that_change_most_Å_from_-1_to_-2": ["Hf5–O4 2.252 → 2.110", "Hf1–Hf2 3.51 → 3.38", "Hf1–O10 2.209 → 2.273", "Hf4–O12 2.156 → 2.208", "Hf2–O8 2.072 → 2.122", "Hf4–O11 2.241 → 2.289", "Hf1–O7 2.159 → 2.207"], "columns": "atom | place at x = 0, in Å from the defect's middle | move to x = 1, in Å | moments at x = 0 and 1, in μB | Bader charges likewise", "nearest_atoms": ["N1 | 0.81 0.27 -0.22 | -0.01 -0.04 0.02 | 0.00 0.02 | -2.02 -2.06", "Si1 | -0.81 -0.27 0.22 | -0.02 -0.02 0.01 | 0.00 0.04 | 3.21 3.18", "O1 | -1.49 0.77 1.32 | -0.02 0.00 0.00 | 0.00 0.00 | -1.55 -1.55", "O2 | -1.41 0.21 -1.27 | 0.00 -0.01 0.01 | 0.00 0.00 | -1.52 -1.52", "O3 | -1.85 -1.59 0.30 | -0.04 -0.01 0.01 | 0.00 0.01 | -1.53 -1.54", "Hf1 | 1.76 1.79 1.09 | -0.01 -0.02 -0.07 | 0.00 0.20 | 2.75 2.61", "Hf2 | 0.08 1.51 -1.98 | 0.05 0.00 0.04 | 0.00 0.22 | 2.73 2.57", "Hf3 | 2.17 -1.12 -1.45 | 0.00 0.03 0.01 | 0.00 0.04 | 2.75 2.73", "O4 | 0.73 2.94 -0.57 | -0.15 0.09 0.04 | 0.00 0.05 | -1.41 -1.47", "O5 | 0.82 -2.44 -0.61 | 0.01 0.00 0.00 | 0.00 0.00 | -1.36 -1.36", "O6 | 0.87 0.49 2.50 | -0.01 -0.01 -0.01 | 0.00 0.00 | -1.36 -1.36", "O7 | 0.27 3.02 2.05 | -0.01 0.00 0.02 | 0.00 0.00 | -1.41 -1.41", "O8 | -1.63 2.64 -2.31 | 0.01 0.01 0.01 | 0.00 0.00 | -1.36 -1.36", "O9 | 3.47 2.58 -2.28 | 0.07 0.03 -0.05 | 0.00 0.02 | -1.36 -1.37", "Hf4 | 2.29 4.05 -1.52 | -0.02 -0.08 0.03 | 0.00 0.13 | 2.76 2.68", "O10 | 2.62 2.59 2.96 | 0.00 0.01 -0.01 | 0.00 0.00 | -1.35 -1.35", "Hf5 | -0.36 4.49 0.65 | 0.00 0.00 0.02 | 0.00 0.03 | 2.77 2.76", "O11 | 1.20 5.60 -0.32 | -0.01 0.02 0.01 | 0.00 0.00 | -1.41 -1.41", "O12 | 1.64 5.53 -2.94 | -0.01 -0.01 0.01 | 0.00 0.00 | -1.42 -1.42"]}, "curves_in_HSE06": {"columns": "x | Q in u½Å | the cell's energy in eV above its own minimum, of N_O–Si_Hf(-1) | of N_O–Si_Hf(-2). Brackets mark a point that the curve leaves out, as one charge's electrons are changing their state there or before it, and a dash one that wasn't obtained.", "points": ["-2.12 | -4.78 | 2.599 | –", "-1.55 | -3.49 | 1.397 | –", "-1.00 | -2.27 | 0.595 | (0.894)", "-0.48 | -1.08 | 0.137 | (0.460)", "0.00 | 0.00 | 0.000 | (0.294)", "0.25 | 0.56 | 0.038 | (0.207)", "0.50 | 1.13 | 0.154 | 0.105", "0.75 | 1.69 | 0.350 | 0.029", "1.00 | 2.26 | 0.628 | 0.000", "1.56 | 3.53 | 1.562 | 0.173", "2.03 | 4.59 | 2.679 | 0.622", "2.51 | 5.67 | 4.168 | 1.415", "3.00 | 6.79 | 6.063 | 2.614"]}, "host_crystal": {"primitive_cell_Å": ["5.1136 0.0000 -0.0068", "0.0000 5.1816 0.0000", "-0.8647 0.0000 5.2237"], "supercell_matrix": [[-1, 2, -1], [1, 2, 1], [2, -1, -1]], "nearest_image_Å": 12.4, "means_over_directions_in_r²SCAN": {"optical_permittivity": 4.55, "static_permittivity": 17.6, "mean_longitudinal_optical_phonon_meV": 83}, "masses_of_one_band_and_valley_in_HSE06": {"electron": {"density_of_states": 1.6, "harmonic_mean": 1.3}, "hole": {"density_of_states": 3.1, "harmonic_mean": 2.7}}}, "notes_on_the_results": {"notes_with_values_in_HSE06_unless_they_name_another_method": ["This N_O–Si_Hf(-2) lies 0.23 eV above the lowest that was found at that charge, which lies on site 2 of O's 2 kinds (3 Hf at a mean 2.08 Å in the crystal). The level between the two charges' lowest states, which needs a change of site, is at 5.47 eV from the valence band's edge.", "In the search for starts this pair at -2 lay above its separated parts at every Fermi level, so there it isn't bound, and would last only while they can't move.", "In r²SCAN the level lies outside the gap, so one of the two charges would give up its carrier to a band."]}, "run_times": ["HSE06 relaxation and search for lower electronic states in our DFT code, 4 runs (144 atoms): 32 to 43 s each on one H100.", "HSE06 in our DFT code: both charges' relaxations, the points of both curves, and the searches for lower electronic states (144 atoms): 286 s on one H100.", "HSE06 relaxation of the perfect supercell, and band edges in the primitive cell, in our DFT code (144 atoms): 19 s on one H200.", "HSE06 electron–phonon couplings with the band edges in our DFT code (144 atoms): 114 s on one H100.", "DD-r²SCAN in our DFT code: both charges' relaxations, the points of both curves, and the searches for lower electronic states (144 atoms): 341 s on one H100.", "DD-r²SCAN relaxation of the perfect supercell, and band edges in the primitive cell, in our DFT code (144 atoms): 17 s on one H200.", "HISS in our DFT code: both charges' relaxations, the points of both curves, and the searches for lower electronic states (144 atoms): 281 s on one H100.", "HISS relaxation of the perfect supercell, and band edges in the primitive cell, in our DFT code (144 atoms): 49 s on one H200.", "r²SCAN in our DFT code: both charges' relaxations, the points of both curves, and the searches for lower electronic states (144 atoms): 1,442 s on 32 vCPUs (AMD EPYC 9755).", "r²SCAN relaxation of the perfect supercell, and band edges in the primitive cell, in our DFT code (144 atoms): 20 s on 32 vCPUs (AMD EPYC)."]}